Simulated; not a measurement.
{"formula": "BaSrCu3AmO7", "space_group": "Pmm2", "property": "relaxed structure and formation energy", "method": {"name": "r²SCAN", "program": "dft", "known_error": "On compounds of Pa to Cm in our tests, with or without rVV10, it missed over 50 measured formation enthalpies by 0.07 to 0.08 eV per atom and 147 volumes by 2.2% on average."}, "notes": ["DFT took every step of the relaxation. No distortion of lower symmetry was looked for, except any that an order of spins or orbitals brings, so the crystal may be unstable against one.", "The values with spin–orbit coupling rest on a further run, with no atom moved and the spins started along c. All the others leave it out. With Pa to Cm we haven't tested the coupling's effect on the formation energy against measurement, and it can differ much between functionals and between programs.", "The hull is built from a list of measured and predicted phases of these elements, in the same method. Most of those were relaxed by a learned potential and then loosely by DFT, which in a few left the potential's cell as it was.", "In our tests the cohesive energies of 22 transition metals missed by 0.4 eV per atom on average, and a compound carries its elements' errors in proportion.", "In our tests the cohesive energies of Th to Cm missed by up to 1 eV per atom.", "The density takes Am's mass number as 243.", "The states at the Fermi level are averaged over about 0.1 eV.", "A label such as Cu1 counts that element's sites, in the structure's order.", "Our list of phases has no other structure of this formula, so none was compared.", "Nearly all the compounds of Am from which the hull is built are copies of like elements' compounds, so a missing competing phase is likelier than usual.", "r²SCAN binds monovalent Cu in oxides too weakly against divalent Cu and the metal, by about 0.1 eV for each Cu atom in our test against measurement. So it makes Cu₂O unstable against CuO and Cu, though the real one is stable.", "A partly filled 5f shell has several states in r²SCAN, and a calculation can end in one that is up to 0.1 eV per atom above the lowest, with another gap and another ranking of the magnetic orders. In our tests against measurement, r²SCAN bound trivalent americium too weakly, by about 0.8 eV for each Am atom, and tetravalent by 0.4. So it can make americium divalent where it really isn't.", "The moments on americium are the spins alone, without the orbital moment. In trivalent americium, the usual kind, the orbital moment cancels the spin, so americium may really have no moment.", "Americium has no stable isotope, so this crystal is radioactive.", "r²SCAN puts the filled 5f levels of americium too high and the empty ones too low, which can close a gap.", "Without a U, r²SCAN can turn an insulating oxide or halide with moments into a metal.", "r²SCAN can give a metal moments that are too large, or that the real one lacks, and can choose the wrong order."], "caution": "Some of these results are doubtful; see the notes after them.", "structure": {"cell": {"a": 3.779, "b": 3.9, "c": 11.525}, "sites": [["Ba", "1a", 0, 0, 0], ["Sr", "1a", 0, 0, 0.3535], ["Cu", "1d", 0.5, 0.5, 0.1804], ["Cu", "1d", 0.5, 0.5, 0.5228], ["Cu", "1d", 0.5, 0.5, 0.8228], ["Am", "1a", 0, 0, 0.6723], ["O", "1b", 0, 0.5, 0.5471], ["O", "1b", 0, 0.5, 0.7974], ["O", "1c", 0.5, 0, 0.186], ["O", "1c", 0.5, 0, 0.5453], ["O", "1c", 0.5, 0, 0.7978], ["O", "1d", 0.5, 0.5, 0.0188], ["O", "1d", 0.5, 0.5, 0.3404]], "relaxed_in": "r²SCAN", "before_relaxation": {"source": "a guess, made by putting other elements into another crystal's structure, with its cell estimated from like compounds, by learned potentials and a fit to DFT's volumes", "space_group": "Pmm2", "cell": {"a": 3.752, "b": 3.867, "c": 11.596}, "sites": [["Ba", "1a", 0, 0, 0], ["Sr", "1a", 0, 0, 0.3564], ["Cu", "1d", 0.5, 0.5, 0.1815], ["Cu", "1d", 0.5, 0.5, 0.5186], ["Cu", "1d", 0.5, 0.5, 0.828], ["Am", "1a", 0, 0, 0.6734], ["O", "1b", 0, 0.5, 0.5477], ["O", "1b", 0, 0.5, 0.7992], ["O", "1c", 0.5, 0, 0.1905], ["O", "1c", 0.5, 0, 0.5417], ["O", "1c", 0.5, 0, 0.8028], ["O", "1d", 0.5, 0.5, 0.022], ["O", "1d", 0.5, 0.5, 0.3397]]}}, "values": {"formation_energy_eV_per_atom": -1.974, "energy_above_hull_meV_per_atom": 45, "cohesive_energy_eV_per_atom": 4.87, "band_gap_eV": 0.0, "states_at_fermi_level_per_eV_per_atom": 0.37, "unenhanced_sommerfeld_coefficient_mJ_per_K2_per_mol_of_atoms": 0.87, "density_g_per_cm3": 7.53, "volume_Å3_per_atom": 13.07, "magnetic_order": "antiferromagnetic", "kind_of_order_is_decided_in_this_method": true, "net_moment_μB_per_formula_unit": 0.0, "formation_energy_with_spin_orbit_eV_per_atom": -1.996, "band_gap_with_spin_orbit_eV": 0.0, "states_at_fermi_level_with_spin_orbit_per_eV_per_atom": 0.36, "dimensions_of_bonding": 3, "is_polar": true, "nearest_neighbours_Å": {"Cu–O": 1.84, "Am–O": 2.38, "Sr–O": 2.7, "Ba–O": 2.72}, "neighbours": {"Ba": "10 O at 2.72 to 3.04 Å", "Sr": "10 O at 2.70 to 2.96 Å", "Cu1": "4 O (1 at 1.84, 1 at 1.86 and 2 at 1.95 Å) [CuO₄ square]", "Cu2": "5 O (2 at 1.91, 2 at 1.97 and 1 at 2.10 Å) [CuO₅ square pyramid]", "Cu3": "5 O (2 at 1.91, 2 at 1.97 and 1 at 2.26 Å) [CuO₅ square pyramid]", "Am": "8 O (2 at 2.38, 2 at 2.39 and 4 at 2.43 Å) [AmO₈ cube]", "O1 and O4": "2 Cu at 1.91 to 1.97 Å (163 to 165° apart), 2 Am at 2.39 to 2.43 Å and 2 Sr at 2.91 to 2.96 Å", "O2 and O5": "2 Cu at 1.91 to 1.97 Å (162 to 163° apart), 2 Am at 2.38 to 2.43 Å and 2 Ba at 3.00 to 3.04 Å", "O3": "2 Cu at 1.95 Å (176° apart), 2 Sr at 2.70 Å and 2 Ba at 2.86 Å", "O6": "2 Cu at 1.86 and 2.26 Å (180° apart) and 4 Ba at 2.72 Å", "O7": "2 Cu at 1.84 and 2.10 Å (180° apart) and 4 Sr at 2.72 Å"}, "shortest_distances_of_other_pairs_Å": {"Cu–Am": 3.22, "Sr–Cu": 3.34, "Ba–Cu": 3.4, "Cu–Cu": 3.46, "Sr–Am": 3.67, "Ba–Am": 3.78, "Ba–Ba": 3.78, "Sr–Sr": 3.78, "Am–Am": 3.78}, "lowest_mixture_of_other_formulas": [{"formula": "BaAmO3", "space_group": "R-3c", "share_of_atoms": 0.385, "formation_energy_eV_per_atom": -3.08, "structure_is_by_analogy": true}, {"formula": "CuO", "space_group": "C2/c", "share_of_atoms": 0.308, "formation_energy_eV_per_atom": -0.771, "structure_is_from": "the Materials Project"}, {"formula": "SrCuO2", "space_group": "Cmcm", "share_of_atoms": 0.308, "formation_energy_eV_per_atom": -1.941, "structure_is_from": "the Materials Project"}], "energy_above_that_mixture_meV_per_atom": 45}, "notes_on_the_results": {"notes": ["One compound that might be among its lowest competing phases, Ba₈Sr₂Cu₁₅Am₅O₃₅ (structure by analogy, space group Pmm2, with 65 atoms in its primitive cell), went uncalculated, so the energy above the hull may be too low.", "Through its 10 O, Ba shares faces with 4 Ba, 4 Cu and 1 Am, edges with 1 Sr and 4 Cu, and corners with 4 Ba, 2 Sr and 4 Am. Through its 10 O, Sr shares faces with 4 Sr, 4 Cu and 1 Am, edges with 1 Ba and 4 Cu, and corners with 2 Ba, 4 Sr and 4 Am. Through its 4 O, Cu1 shares edges with 4 Ba and 4 Sr, and corners with 4 Cu (Cu–O–Cu 176 to 180°). Through its 5 O, Cu2 shares faces with 4 Sr, edges with 4 Am, and corners with 5 Cu (Cu–O–Cu 163 to 180°). Through its 5 O, Cu3 shares faces with 4 Ba, edges with 4 Am, and corners with 5 Cu (Cu–O–Cu 162 to 180°). Through its 8 O, Am shares faces with 1 Ba and 1 Sr, edges with 8 Cu and 4 Am, and corners with 4 Ba and 4 Sr.", "The formation energy is relative to bcc Ba, fcc Sr (ferromagnetic in r²SCAN, unlike the real metal; the moments lower that metal by about 8 meV per Sr atom), fcc Cu, distorted double hcp Am (antiferromagnetic in r²SCAN, unlike the real metal) and O₂ molecules.", "The relaxed crystal is itself among the listed phases, one built by analogy with a form of BaSrSmCu₃O₇."]}, "run_times": {"relaxation_and_ground_state": ["r²SCAN single point, 8 runs (13 atoms, spin-polarised): from 1.7 min (50 k-points) to 5.5 min (144 k-points, light settings) on 4 vCPUs (Intel Xeon), summing to 29 min.", "r²SCAN single point, 9 runs (spin-polarised): from 47 s (26 atoms, 72 k-points, light settings) to 4.7 min (26 atoms, 243 k-points) on 16 vCPUs (Intel Xeon), summing to 17 min.", "r²SCAN relaxation, 2 runs (spin-polarised): 8.7 min (13 atoms, 240 k-points, 8 steps) and 18 min (26 atoms, 243 k-points, 7 steps) on 16 vCPUs (Intel Xeon).", "r²SCAN single point with band energies (26 atoms, 243 k-points, bands at 184 k-points, spin-polarised): 7.2 min on 16 vCPUs (Intel Xeon).", "r²SCAN single point with density of states (26 atoms, 64 k-points, 512-point k-mesh for the density of states, spin-polarised): 2.8 min on 16 vCPUs (Intel Xeon).", "r²SCAN+SOC single point with density of states (26 atoms, 64 k-points, 512-point k-mesh for the density of states): 28 min on 16 vCPUs (Intel Xeon).", "Together these used 24 vCPU-hours."]}}